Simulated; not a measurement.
{"formula": "Zr3NbZn2", "space_group": "P4/mmm", "property": "electric field gradients and quadrupole couplings", "method": {"name": "r²SCAN", "program": "dft", "known_error": "In our tests on 74 crystals, 83 quadrupole couplings of various elements lay typically 10% from the measured ones, and within 25% four times in five, though small ones can be far off."}, "notes": ["The gradients are for atoms at rest. Vzz is the tensor's principal value of largest size. A coupling is the size of eQVzz/h, for the isotope's tabulated quadrupole moment Q (Stone, IAEA, INDC(NDS)-0833, 2021). A site's number counts its element's sites in the structure's order."], "caution": "Some of these results are doubtful; see the notes after them.", "structure": {"cell": {"a": 3.407, "c": 9.883}, "sites": [["Zr", "1a", 0, 0, 0], ["Zr", "2g", 0, 0, 0.3307], ["Nb", "1d", 0.5, 0.5, 0.5], ["Zn", "2h", 0.5, 0.5, 0.1658]], "relaxed_in": "r²SCAN", "starting_structure": "a calculated one from the Alexandria database"}, "values": {"sites": {"Zr1": {"Vzz_1e21_V_per_m2": 3.19, "asymmetry": 0.0, "isotope": "91Zr", "quadrupole_coupling_size_MHz": 13.6, "highest_NQR_line_MHz": 4.08}, "Zr2": {"Vzz_1e21_V_per_m2": 1.56, "asymmetry": 0.0, "isotope": "91Zr", "quadrupole_coupling_size_MHz": 6.62, "highest_NQR_line_MHz": 1.99}, "Nb": {"Vzz_1e21_V_per_m2": 6.11, "asymmetry": 0.0, "Vzz_axis": "along c", "isotope": "93Nb", "quadrupole_coupling_size_MHz": 47.3, "highest_NQR_line_MHz": 7.88}, "Zn": {"Vzz_1e21_V_per_m2": -0.84, "asymmetry": 0.0, "isotope": "67Zn", "quadrupole_coupling_size_MHz": 2.47, "highest_NQR_line_MHz": 0.742}}}, "ground_state": {"method": "r²SCAN", "program": "dft", "energy_above_hull_meV_per_atom": 44, "magnetic_order": "none"}, "notes_on_the_results": {"notes": ["By Löwdin's projections, Nb's d orbitals hold 4.54 electrons, and dxy + dx²−y² − (dxz + dyz)/2 − dz² is −0.05, with z along the axis of Vzz. These counts move charge from anions to cations, so they compare only between sites with like neighbours, and to about 0.03 electron. A positive imbalance makes Vzz more positive, but uneven p orbitals, which aren't counted, often outweigh it.", "At Zr1, Zr2 and Zn, a coarser mesh of k-points may change the gradient by up to a quarter, or by 0.04 × 10²¹ V/m² where it is small."]}, "run_times": {"this_property": ["r²SCAN single point with electric field gradients (6 atoms, 3,468 k-points): 11 s on 16 vCPUs (AMD EPYC).", "r²SCAN single point with electric field gradients (6 atoms, 1,600 k-points): 20 s on 4 vCPUs (AMD EPYC).", "r²SCAN single point (6 atoms, 768 k-points): 8 s on 4 vCPUs (AMD EPYC).", "Together these used 4.8 vCPU-minutes."]}}